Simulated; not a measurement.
{"formula": "AgMg2GeSe4", "space_group": "I-42m", "property": "Bader charges", "method": {"name": "r²SCAN+rVV10, with Bader's analysis of the density", "program": "our DFT code", "known_error": "In our tests on over 100 crystals, our DFT code's and VASP's mean charges of an element differed by 0.01 e in the median, and by about 0.3 e at most, in perchlorates, where our DFT code's match a calculation with all the electrons."}, "notes": ["A Bader charge is not an oxidation state: in a salt it's usually smaller, and in an alloy it also counts how the atoms share the space.", "Our own script averages the atoms' charges, and gives any maximum of the density on a bond between two like atoms of a non-metal or metalloid to those atoms.", "Electrons between the atoms, as in an electride, count as an atom's unless the density has a maximum there."], "caution": "The crystal's structure or ground state is in some doubt; see the notes after the results.", "values": {"mean_charges_e": {"Ag": 0.31, "Mg": 1.65, "Ge": 0.84, "Se": -1.11}, "mean_basin_volumes_Å3": {"Ag": 24.0, "Mg": 6.9, "Ge": 19.5, "Se": 38.3}}, "structure": {"cell": {"a": 6.056, "c": 11.479}, "sites": [["Ag", "2a", 0, 0, 0], ["Mg", "4d", 0, 0.5, 0.25], ["Ge", "2b", 0, 0, 0.5], ["Se", "8i", 0.2427, 0.2427, 0.3741]], "relaxed_in": "r²SCAN+rVV10", "starting_structure": "a calculated one from the Alexandria database"}, "ground_state": {"method": "r²SCAN+rVV10", "program": "our DFT code", "energy_above_hull_meV_per_atom": 138, "magnetic_order": "ferromagnetic", "kind_of_order_is_decided_in_this_method": false}, "notes_on_the_results": {"notes": ["The remaining notes are on the crystal's structure and ground state.", "The magnetic order is undecided, since the lowest states are too close to rank with confidence. DFT often gives a metal weak moments that the real one lacks, so this one's may not be real."]}, "run_times": {"this_property": ["Our DFT code, r²SCAN+rVV10 single point with Bader charges (8 atoms, 432 k-points, spin-polarised): 50 s on 16 vCPUs (AMD EPYC)."]}}